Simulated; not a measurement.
{"formula": "ZrNbNiSi2", "space_group": "C2/m", "property": "relaxed structure and formation energy", "method": {"name": "r²SCAN", "program": "dft", "known_error": "On alloys and other crystals with few anions or none in our tests, it missed measured formation enthalpies by 0.05 eV per atom and volumes by 1.5% on average. Its competing phases and elements may have used any of our builds. Put on one zero, their energies agreed within 0.13 meV per atom in nine of ten, but about one magnetic run in fifty ended in another state."}, "notes": ["A learned potential took the relaxation's first steps, and DFT finished it. No distortion of lower symmetry was looked for, except any that an order of spins or orbitals brings, so the crystal may be unstable against one.", "The hull is built from a list of measured and predicted phases of these elements, in the same method. Most of those were relaxed by a learned potential and then loosely by DFT, which in a few left the potential's cell as it was.", "In our tests the cohesive energies of 22 transition metals missed by 0.4 eV per atom on average, and a compound carries its elements' errors in proportion.", "The states at the Fermi level are averaged over about 0.1 eV.", "A label such as Si1 counts that element's sites, in the structure's order.", "Our list of phases has no other structure of this formula, so none was compared."], "values": {"formation_energy_eV_per_atom": -0.844, "energy_above_hull_meV_per_atom": 43, "cohesive_energy_eV_per_atom": 6.07, "band_gap_eV": 0.0, "states_at_fermi_level_per_eV_per_atom": 0.48, "unenhanced_sommerfeld_coefficient_mJ_per_K2_per_mol_of_atoms": 1.13, "density_g_per_cm3": 6.6, "volume_Å3_per_atom": 15.05, "magnetic_order": "none", "dimensions_of_bonding": 3, "is_polar": false, "nearest_neighbours_Å": {"Ni–Si": 2.25, "Nb–Si": 2.63, "Zr–Si": 2.74}, "neighbours": {"Zr": "6 Si at 2.74 to 2.84 Å, 2 Ni at 2.90 Å, 4 Nb (2 at 3.22, 1 at 3.49 and 1 at 3.58 Å) and 5 Zr (2 at 3.26, 1 at 3.46 and 2 at 3.69 Å)", "Nb": "6 Si (2 at 2.63, 2 at 2.71 and 2 at 2.72 Å), 4 Ni (2 at 2.82, 1 at 2.86 and 1 at 3.05 Å), 1 Nb at 3.15 Å and 4 Zr (2 at 3.22, 1 at 3.49 and 1 at 3.58 Å) [1 more Si at 3.34 Å]", "Ni": "4 Si (2 at 2.25, 1 at 2.32 and 1 at 2.33 Å), 4 Nb (2 at 2.82, 1 at 2.86 and 1 at 3.05 Å), 2 Zr at 2.90 Å and 2 Ni at 3.02 Å", "Si1": "3 Ni (2 at 2.25 and 1 at 2.32 Å), 1 Si at 2.45 Å, 4 Nb (2 at 2.71 and 2 at 2.72 Å) and 1 Zr at 2.74 Å", "Si2": "1 Ni at 2.33 Å, 1 Si at 2.43 Å, 2 Nb at 2.63 Å and 5 Zr (2 at 2.77, 1 at 2.79 and 2 at 2.84 Å)"}, "lowest_mixture_of_other_formulas": [{"formula": "Zr3Ni4Si4", "space_group": "Immm", "share_of_atoms": 0.44, "formation_energy_eV_per_atom": -0.913, "structure_is_from": "Alexandria"}, {"formula": "Zr2Nb3Si4", "space_group": "P2_1/c", "share_of_atoms": 0.36, "formation_energy_eV_per_atom": -0.923, "structure_is_from": "Alexandria"}, {"formula": "Nb2NiSi2", "space_group": "Immm", "share_of_atoms": 0.2, "formation_energy_eV_per_atom": -0.766, "structure_is_from": "Alexandria"}], "energy_above_that_mixture_meV_per_atom": 43}, "structure": {"cell": {"a": 9.91, "b": 3.688, "c": 9.301, "beta": 117.66}, "sites": [["Zr", "4i", 0.1967, 0, 0.1094], ["Nb", "4i", 0.0121, 0, 0.6748], ["Ni", "4i", 0.2846, 0, 0.6416], ["Si", "4i", 0.361, 0, 0.4409], ["Si", "4i", 0.4839, 0, 0.1217]], "relaxed_in": "r²SCAN", "before_relaxation": {"source": "a calculated one from the Open Quantum Materials Database", "space_group": "C2/m", "cell": {"a": 9.927, "b": 3.708, "c": 9.326, "beta": 117.6}, "sites": [["Zr", "4i", 0.1961, 0, 0.1086], ["Nb", "4i", 0.0118, 0, 0.6751], ["Ni", "4i", 0.2845, 0, 0.6426], ["Si", "4i", 0.3612, 0, 0.4403], ["Si", "4i", 0.4829, 0, 0.121]]}}, "notes_on_the_results": {"notes": ["The formation energy is relative to ω-Zr (lower in r²SCAN than its usual form), bcc Nb, ferromagnetic fcc Ni and diamond Si.", "No lower state came from starting with parallel or opposed spins."]}, "run_times": {"relaxation_and_ground_state": ["The learned potential PET-OMat, first guess at the structure, which DFT may not use (10 atoms): 12 s on 4 vCPUs (AMD EPYC).", "r²SCAN single point, 4 runs (10 atoms): from 12 s to 15 s (both of those: 240 k-points, light settings) on 4 vCPUs (AMD EPYC), summing to 56 s.", "r²SCAN single point, 9 runs: from 8 s (10 atoms, 240 k-points, spin-polarised, light settings) to 24 s (20 atoms, 120 k-points, spin-polarised, light settings) on 16 vCPUs (AMD EPYC), summing to 2.1 min.", "r²SCAN relaxation (10 atoms, 288 k-points, 6 steps): 13 s on 16 vCPUs (AMD EPYC).", "r²SCAN single point with band energies (10 atoms, 384 k-points, bands at 432 k-points): 15 s on 16 vCPUs (AMD EPYC).", "Together these used 46 vCPU-minutes."]}}